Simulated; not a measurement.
{"formula": "Tb6RhBr10", "space_group": "P-1", "property": "band gap and magnetic moments under pressure", "method": {"name": "r²SCAN+rVV10, from cells of slightly less and more volume with the shape and atoms relaxed, at 0 K", "program": "our DFT code", "known_error": "In our tests of r²SCAN on nine mostly stiff crystals without moments, the gap's dE/d ln V was on average 1.0 eV from the measured one and its dE/dP 7 meV per GPa, though a soft crystal's error per GPa can be many times that, and those tests say nothing of a magnet's slopes; none of those tests used our PAW files with 4f in the core."}, "notes": ["With 4f held in the core, the band edges are those of the other electrons, and the real crystal may have a 4f level between them.", "The remaining notes are on the crystal's structure and ground state.", "Tb is calculated as trivalent, with its 4f electrons held in the core, so their moment and levels are left out. Its PAW file is pslibrary's, regenerated with an added f projector that was set by agreement with VASP.", "r²SCAN+rVV10 can choose the wrong magnetic order, or give one to a crystal that really has none."], "caution": "Some of these results are doubtful; see the notes after them.", "values": {"gap_slope_with_pressure_meV_per_GPa": -52.4, "gap_slope_with_log_volume_eV": 1.13, "least_direct_gap_slope_with_log_volume_eV": 0.96, "log_moment_slope_with_log_volume": 0.27, "hydrostatic_bulk_modulus_GPa": 21.6}, "structure": {"cell": {"a": 7.252, "b": 8.997, "c": 9.107, "alpha": 108.92, "beta": 97.31, "gamma": 106.16}, "sites": [["Tb", "2i", 0.0263, 0.7013, 0.9079], ["Tb", "2i", 0.1248, 0.0439, 0.7459], ["Tb", "2i", 0.3749, 0.144, 0.1848], ["Rh", "1a", 0, 0, 0], ["Br", "2i", 0.0897, 0.3719, 0.821], ["Br", "2i", 0.1978, 0.7291, 0.639], ["Br", "2i", 0.2677, 0.0877, 0.4642], ["Br", "2i", 0.3676, 0.47, 0.2782], ["Br", "2i", 0.4483, 0.817, 0.0874]], "relaxed_in": "r²SCAN+rVV10", "starting_structure": "a calculated one from the Materials Project"}, "ground_state": {"method": "r²SCAN+rVV10", "program": "our DFT code", "energy_above_hull_meV_per_atom": 0, "band_gap_eV": 0.1, "magnetic_order_without_4f_moments": "ferromagnetic", "kind_of_order_is_decided_in_this_method": false}, "notes_on_the_results": {"notes": ["With 1% less and more volume (steps of 0.01 in ln V), and the shape and atoms relaxed, in the same magnetic order, the pressure changes by +0.22 and −0.21 GPa, which is a bulk modulus of 21.6 GPa. Each 1% of volume changes a by 0.30%, b by 0.22% and c by 0.31%, and the angles too.", "The r²SCAN+rVV10 gap changes by −12 meV when squeezed and by +11 meV when stretched, so dE/d ln V is 1.13 eV and dE/dP is −52.4 meV per GPa.", "The least direct gap changes by −10 meV when squeezed and by +9 meV when stretched, so its dE/d ln V is 0.96 eV and its dE/dP is −44.6 meV per GPa.", "The integral of the spin density's size, which is 0.07 μB per atom, changes by −0.29% when squeezed and by +0.26% when stretched, so d ln m/d ln V is 0.27. The net moment doesn't change.", "A slope of under 1 eV in the volume is within the method's error, so even its sign is unsure.", "The remaining notes are on the crystal's structure and ground state.", "The magnetic order is undecided, since no order with opposed spins was tried.", "In r²SCAN+rVV10, a gap as narrow as this crystal's is often half the real one, or less."]}, "run_times": {"this_property": ["Our DFT code, r²SCAN+rVV10 relaxation in a fixed cell, 11 runs (17 atoms, 80 k-points, spin-polarised): from 71 s (3 steps) to 2.6 min (5 steps) on 16 vCPUs (AMD EPYC), summing to 20 min.", "Our DFT code, r²SCAN+rVV10 single point with band energies, 3 runs (17 atoms, 80 k-points, bands at 159 k-points, spin-polarised): 61 to 80 s each on 16 vCPUs (AMD EPYC), summing to 3.4 min.", "Together these used 6.4 vCPU-hours."]}}